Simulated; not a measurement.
{"formula": "Sc4As3Te", "space_group": "Cmmm", "property": "electric field gradients and quadrupole couplings", "method": {"name": "r²SCAN", "program": "dft", "known_error": "In our tests on 74 crystals, 83 quadrupole couplings of various elements lay typically 10% from the measured ones, and within 25% four times in five, though small ones can be far off."}, "notes": ["The gradients are for atoms at rest. Vzz is the tensor's principal value of largest size. A coupling is the size of eQVzz/h, for the isotope's tabulated quadrupole moment Q (Stone, IAEA, INDC(NDS)-0833, 2021). A site's number counts its element's sites in the structure's order.", "Spin–orbit coupling is left out, which can move the gradients at and beside Te. In our tests it moved some heavy elements' by next to nothing, and Bi's in Bi₂Se₃ by over half."], "caution": "Some of these results are doubtful; see the notes after them.", "structure": {"cell": {"a": 7.914, "b": 11.142, "c": 3.931}, "sites": [["Sc", "4g", 0.2698, 0, 0], ["Sc", "4j", 0, 0.2591, 0.5], ["As", "2c", 0.5, 0, 0.5], ["As", "4e", 0.25, 0.25, 0], ["Te", "2d", 0, 0, 0.5]], "relaxed_in": "r²SCAN", "starting_structure": "a calculated one from the Alexandria database"}, "values": {"sites": {"Sc1": {"Vzz_1e21_V_per_m2": -0.44, "asymmetry": 0.22, "isotope": "45Sc", "quadrupole_coupling_size_MHz": 2.34, "highest_NQR_line_MHz": 0.499}, "Sc2": {"Vzz_1e21_V_per_m2": 0.45, "asymmetry": 0.06, "isotope": "45Sc", "quadrupole_coupling_size_MHz": 2.39, "highest_NQR_line_MHz": 0.511}, "As1": {"Vzz_1e21_V_per_m2": -0.3, "asymmetry": 0.73, "Vzz_axis": "along b (towards a neighbouring Sc)", "isotope": "75As", "quadrupole_coupling_size_MHz": 2.25, "highest_NQR_line_MHz": 1.22}, "As2": {"Vzz_1e21_V_per_m2": 0.52, "asymmetry": 0.3, "Vzz_axis": "towards a neighbouring Sc", "isotope": "75As", "quadrupole_coupling_size_MHz": 3.89, "highest_NQR_line_MHz": 1.97}, "Te": {"Vzz_1e21_V_per_m2": 1.54, "asymmetry": 0.72}}}, "ground_state": {"method": "r²SCAN", "program": "dft", "energy_above_hull_meV_per_atom": 36, "magnetic_order": "none"}, "notes_on_the_results": {"notes": ["At As1, a coarser mesh of k-points changes the gradient by 10%.", "At As2, a coarser mesh of k-points changes the gradient by 9%.", "By Löwdin's projections, As1's p orbital along the axis of Vzz holds 1.39 electrons, and the two across it 1.39 each on average; As2's p orbital along the axis of Vzz holds 1.40 electrons, and the two across it 1.40 each on average. These counts move charge from anions to cations, so they compare only between sites with like neighbours, and to about 0.03 electron. In our tests an imbalance of under 0.2 electron followed the gradient poorly.", "At Sc1, Sc2 and Te, a coarser mesh of k-points may change the gradient by up to a quarter, or by 0.04 × 10²¹ V/m² where it is small.", "The remaining notes are on the crystal's structure and ground state.", "Another structure of this formula, one built by analogy with a form of Sc₄P₃Te, in space group P6_3/mmc, lies 35 meV per atom below the crystal."]}, "run_times": {"this_property": ["r²SCAN single point with electric field gradients, 2 runs (8 atoms): 11 s (1,024 k-points) and 14 s (2,448 k-points) on 16 vCPUs (AMD EPYC).", "r²SCAN single point (8 atoms, 540 k-points): 27 s on 4 vCPUs (AMD EPYC).", "Together these used 8.5 vCPU-minutes."]}}